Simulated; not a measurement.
{"formula": "Ta5W4Ir", "space_group": "P4/mmm", "property": "Mössbauer parameters", "of": {"nucleus": "193Ir"}, "method": {"name": "r²SCAN", "program": "dft", "known_error": "These runs use's own PAW data, which differ from the ground state's."}, "notes": ["Spin–orbit coupling is left out, which can move the gradients at and beside Ta, W and Ir. In our tests it moved some heavy elements' by next to nothing, and Bi's in Bi₂Se₃ by over half."], "values": {"sites": {"Ir": {"isomer_shift_mm_per_s": 1.4, "quadrupole_splitting_mm_per_s": -3.96, "Vzz_1e21_V_per_m2": -25.6, "asymmetry": 0, "Vzz_axis": "along c"}}}, "structure": {"cell": {"a": 3.23, "c": 15.999}, "sites": [["Ta", "1a", 0, 0, 0], ["Ta", "2g", 0, 0, 0.2023], ["Ta", "2g", 0, 0, 0.4007], ["W", "2h", 0.5, 0.5, 0.1007], ["W", "2h", 0.5, 0.5, 0.3034], ["Ir", "1d", 0.5, 0.5, 0.5]], "relaxed_in": "r²SCAN", "starting_structure": "a calculated one from the Alexandria database"}, "ground_state": {"method": "r²SCAN", "program": "dft", "energy_above_hull_meV_per_atom": 73, "magnetic_order": "none"}, "notes_on_the_results": {"notes": ["The parameters are for atoms at rest. Velocities are for the γ ray of 73 keV. The splitting has the sign of eQVzz, for the ground level's tabulated quadrupole moment Q of +751 mb (Stone, IAEA, INDC(NDS)-0833, 2021).", "By Löwdin's projections in the DFT code, Ir's d orbitals hold 7.92 electrons, and dxy + dx²−y² − (dxz + dyz)/2 − dz² is +0.05, with z along the axis of Vzz. These counts move charge from anions to cations, so they compare only between sites with like neighbours, and to about 0.03 electron. A positive imbalance makes Vzz more positive, but uneven p orbitals, which aren't counted, often outweigh it.", "The isomer shift is against Ir metal, from the density at the nucleus by a straight line that is fitted to the measured shifts of 7 sites. So few sites make the known error itself unsure, and five of them are complex ions, which we calculated in salts of our own choice."]}, "run_times": {"this_property": ["r²SCAN single point with electric field gradients (10 atoms, 2,400 k-points): 3.1 min on 4 vCPUs (Intel Xeon).", "r²SCAN single point with electric field gradients on a coarser k-mesh as a check (10 atoms, 1,176 k-points): 44 s on 4 vCPUs (Intel Xeon).", "r²SCAN single point (10 atoms, 512 k-points): 29 s on 4 vCPUs (AMD EPYC).", "Together these used 17 vCPU-minutes."]}}